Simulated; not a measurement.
{"formula": "K5AuP2", "space_group": "P6_3/mmc", "property": "point defect", "of": {"defect": "V on Au's site"}, "method": {"name": "r²SCAN+rVV10 supercell at one k-point, searched from several starting structures in PBEsol, corrected for its size, and set against HSE06's band edges", "program": "VASP 6.6.1, with our DFT code for the band edges and the permittivity, and pydefect 0.10.1 for the correction", "known_error": "Twenty-nine levels of Ti to Cu, nearly all in tetrahedral semiconductors, were 0.2 eV from measured ones on average, but both in gaps of over 3.5 eV were 0.8 too high; formation energies were 0.5 eV off for Schottky and Frenkel pairs, nearly all in halides, and a like calculation of neutral oxygen vacancies was 0.8 eV off."}, "notes": ["Charges from +4 to −2 were calculated, in a supercell of 48 atoms whose images lie 9.7 Å apart. There, at one mean-value k-point, away from Γ, VASP relaxed 38 defect structures with PBEsol, and then, with r²SCAN+rVV10, the best at each charge that the defect held. A relaxation stops, often at its first step in the second functional, once it is predicted to gain under 4 meV more in the first or 8 meV in the second, and that gain is counted. One that runs out of steps may have up to 50 meV left. The size correction (after Kumagai and Oba) uses a static permittivity of 7.5 to 19.8 by axis.", "Only the nearest neighbours are listed, so longer bonds may be left out."], "caution": "Some of these results are doubtful; see the notes after them.", "values": {"stable_charges": null, "transition_levels": null, "formation_energy_with_fermi_level_at_valence_band_top_eV": null, "formation_energy_with_fermi_level_in_mid_gap_eV": null}, "structure": {"cell": {"a": 5.597, "c": 18.645}, "sites": [["K", "2c", "1/3", "2/3", 0.25], ["K", "4e", 0, 0, 0.1466], ["K", "4f", "1/3", "2/3", 0.049], ["Au", "2d", "1/3", "2/3", 0.75], ["P", "4f", "1/3", "2/3", 0.6221]], "relaxed_in": "r²SCAN+rVV10", "starting_structure": "a measured one from the Crystallography Open Database"}, "ground_state": {"method": "r²SCAN+rVV10", "program": "our DFT code", "energy_above_hull_meV_per_atom": 0, "magnetic_order": "none"}, "notes_on_the_results": {"notes": ["The band edges are HSE06's, by our DFT code, 1.2 eV apart. Aligned by the mean electrostatic potential, HSE06's valence-band top lies 0.28 eV below r²SCAN+rVV10's, and its conduction-band bottom 0.13 eV above r²SCAN+rVV10's, whose gap is 0.83 eV with the supercell's settings. These values leave out spin–orbit coupling, which hardly changes the ground state's gap. Unless it is said below, a deep level stays put while those edges move, so its depth changes by that edge's shift.", "The defect's levels aren't settled, since at a charge of +4 a run didn't finish or didn't settle.", "The study goes on without counting those runs of the defect, so none of the numbers below is settled. That leaves no calculated state at a charge of +4, though one there may be stable. It may lie far lower, so any formation energy below may be far too high, and any charge beyond those that were calculated is a guess. As the Fermi level rises through the gap, the defect's charge goes from +1 to 0. (+1/0) lies 0.83 eV above the valence-band top and 0.40 eV below the conduction-band bottom.", "At a charge of +1, with three unpaired electrons and 83% of the atoms' spin on one V, it has 2 P at 2.29 Å, where Au had 2 P at 2.38 Å. At a charge of 0, with two unpaired electrons and 88% of the atoms' spin on one V, it has 2 P at 2.30 Å, where Au had 2 P at 2.38 Å.", "Formation energy, not settled: 1.52 eV with the Fermi level in mid-gap (0.90 eV at the valence-band top and 1.73 eV at the conduction-band bottom), under the conditions of growth that favour the defect most, with chemical potentials, counted from the elements at 0 K, of −0.64 eV for V and −1.03 eV for Au, in equilibrium with elemental K, solid K₃P from the Materials Project and solid V₁₂P₇ from the Materials Project.", "At a charge of 0 the defect can capture a hole from the valence-band top, which frees 0.83 eV. Its luminescence isn't settled, since its levels aren't, so these numbers are only for information. The atoms then move, by 2.1 amu^½ Å in mass-weighted distance, and give 0.23 eV to phonons, so the emission peaks at 0.60 eV. Of that relaxation, 0.12 eV is the correction for the cell's size, mostly for the ions' polarisation beyond it. The motion and its forces are only those within the cell. By the forces that set off that motion, the phonons' mean energy is 21 meV, and so the Huang–Rhys factor is 11. That makes the band 0.16 eV wide at half its height in the cold, and 0.26 eV at 300 K. The two states' parabolas cross 0.40 eV up, which is the classical barrier to capture without light. Any error in HSE06's gap passes into these energies.", "At a charge of +4 and +2 at least one starting structure didn't settle, or rearranged the whole cell, and is left out. Where V has a partly filled d or f shell, its levels are less sure, since r²SCAN misplaces such a shell. The spin isn't settled, since with four unpaired electrons the charge of 0 lies only about 0.09 eV higher than with two.", "The remaining notes are on the crystal's structure and ground state.", "At its size, the gap in r²SCAN+rVV10 is typically 20 to 40% too narrow, by our tests, and can be under half the real one."]}, "run_times": {"this_property": ["Our DFT code, r²SCAN single point, 2 runs (16 atoms): 14 s (32 k-points) and 22 s (98 k-points) on 4 vCPUs (AMD EPYC).", "Our DFT code, r²SCAN single point with band energies (16 atoms, 72 k-points, bands at 47 k-points): 10 s on 16 vCPUs (AMD EPYC).", "Our DFT code, r²SCAN single point with band energies (16 atoms, 72 k-points, bands at 8 k-points): 22 s on 4 vCPUs (AMD EPYC).", "Our DFT code, HSE06 single point with band energies (16 atoms, 50 k-points, bands at 1 k-point): 73 s on 32 vCPUs (AMD EPYC).", "Our DFT code, r²SCAN single point with band energies (16 atoms, 54 k-points, bands at 4 k-points): 12 s on 4 vCPUs (AMD EPYC).", "Our DFT code, r²SCAN DFPT Γ-point phonons, permittivity and Born charges with their ground state (16 atoms, 72 k-points, further k-points of its own for the field's response): 91 s on 16 vCPUs (AMD EPYC).", "Our DFT code, r²SCAN DFPT Γ-point phonons with their ground state (16 atoms, 243 k-points): 1.7 min on 16 vCPUs (AMD EPYC).", "pydefect, finite-size charge corrections, 40 runs: 2 to 3 s each on 4 vCPUs, summing to 96 s.", "Its runs, timed or not, include those on the perfect crystal, and any on an element, but not those behind its hull of competing phases."]}}